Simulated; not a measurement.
{"formula": "Ba3PaPu2O9", "space_group": "C2/m", "property": "relaxed structure and formation energy", "method": {"name": "r²SCAN", "program": "dft", "known_error": "On compounds of Pa to Cm in our tests, with or without rVV10, it missed over 50 measured formation enthalpies by 0.07 to 0.08 eV per atom and 147 volumes by 2.2% on average."}, "notes": ["A learned potential took the relaxation's first steps, and DFT finished it. No distortion of lower symmetry was looked for, except any that an order of spins or orbitals brings, so the crystal may be unstable against one.", "The values with spin–orbit coupling rest on a further run, with no atom moved and the spins started along c. All the others leave it out. With Pa to Cm we haven't tested the coupling's effect on the formation energy against measurement, and it can differ much between functionals and between programs.", "The hull is built from a list of measured and predicted phases of these elements, in the same method. Most of those were relaxed by a learned potential and then loosely by DFT, which in a few left the potential's cell as it was.", "In our tests the cohesive energies of Th to Cm missed by up to 1 eV per atom.", "The density takes Pu's mass number as 244.", "A label such as Ba1 counts that element's sites, in the structure's order.", "The formation energy is relative to bcc Ba, tetragonal Pa, distorted δ-Pu (not its usual form, antiferromagnetic in r²SCAN, unlike the real metal) and O₂ molecules.", "Our list of phases has no other structure of this formula, so none was compared.", "Few compounds of Pa have been made, so a missing competing phase is likelier than usual.", "A partly filled 5f shell has several states in r²SCAN, and a calculation can end in one that is up to 0.1 eV per atom above the lowest, with another gap and another ranking of the magnetic orders. An order of the 5f electrons can distort a crystal far more here than it really does: in our tests it strained a cubic one by 3.5%.", "The moments on plutonium are the spins alone, without the orbital moment, which opposes the spin and is usually as large or larger. The real moments on plutonium, and their order, may be quite different, or they may vanish.", "Protactinium and plutonium have no stable isotopes, so this crystal is radioactive.", "Its gap is called direct or indirect in the zone of the magnetic cell, which is twice as large as the crystal's primitive cell and folds its bands. r²SCAN puts the filled 5f levels of plutonium too high and the empty ones too low, so the real gap may be much wider than r²SCAN's, as it was by 1.5 to 2 eV in our tests of three dioxides.", "r²SCAN can choose the wrong magnetic order, or give one to a crystal that really has none."], "caution": "Some of these results are doubtful; see the notes after them.", "values": {"formation_energy_eV_per_atom": -3.426, "energy_above_hull_meV_per_atom": 27, "cohesive_energy_eV_per_atom": 6.4, "band_gap_eV": 0.32, "gap_is_direct": true, "least_direct_gap_eV": 0.32, "density_g_per_cm3": 8.15, "volume_Å3_per_atom": 17.33, "magnetic_order": "antiferromagnetic", "kind_of_order_is_decided_in_this_method": true, "net_moment_μB_per_formula_unit": 0.0, "formation_energy_with_spin_orbit_eV_per_atom": -3.441, "band_gap_with_spin_orbit_eV": 0.29, "dimensions_of_bonding": 3, "is_polar": false, "nearest_neighbours_Å": {"Pa–O": 2.16, "Pu–O": 2.19, "Ba–O": 2.78}, "neighbours": {"Ba1": "10 O (4 at 2.88, 2 at 3.11 and 4 at 3.13 Å) [2 more O at 3.70 Å]", "Ba2": "12 O at 2.78 to 3.55 Å [distorted BaO₁₂ cuboctahedron]", "Pa": "6 O (4 at 2.16 and 2 at 2.21 Å) [PaO₆ octahedron]", "Pu": "6 O at 2.19 to 2.32 Å [PuO₆ octahedron, angles 81 to 98°]", "O1 and O2": "2 Pu at 2.19 to 2.26 Å (180° apart) and 4 Ba at 2.98 to 3.13 Å", "O3": "1 Pa at 2.21 Å, 1 Pu at 2.32 Å and 3 Ba (1 at 2.80 and 2 at 3.19 Å)", "O4": "1 Pa at 2.16 Å, 1 Pu at 2.31 Å and 4 Ba (2 at 2.78 to 2.88 and 2 at 3.49 to 3.55 Å)"}, "shortest_distances_of_other_pairs_Å": {"Ba–Pu": 3.7, "Ba–Pa": 3.85}, "lowest_mixture_of_other_formulas": [{"formula": "Ba2PaPuO6", "space_group": "P2_1/c", "share_of_atoms": 0.667, "formation_energy_eV_per_atom": -3.511, "structure_is_by_analogy": true}, {"formula": "BaPuO3", "space_group": "Pnma", "share_of_atoms": 0.333, "formation_energy_eV_per_atom": -3.34, "structure_is_from": "the Materials Project"}], "energy_above_that_mixture_meV_per_atom": 27}, "structure": {"cell": {"a": 10.842, "b": 6.223, "c": 7.707, "beta": 90.76}, "sites": [["Ba", "2a", 0, 0, 0], ["Ba", "4i", 0.3364, 0, 0.3089], ["Pa", "2c", 0, 0, 0.5], ["Pu", "4i", 0.3373, 0, 0.8276], ["O", "2b", 0, 0.5, 0], ["O", "4e", 0.25, 0.25, 0], ["O", "4i", 0.1905, 0, 0.6055], ["O", "8j", 0.0463, 0.2441, 0.3119]], "relaxed_in": "r²SCAN", "before_relaxation": {"source": "a calculated one from the Alexandria database", "space_group": "P-3m1", "cell": {"a": 6.302, "c": 7.728}, "sites": [["Ba", "1a", 0, 0, 0], ["Ba", "2d", "1/3", "2/3", 0.3196], ["Pa", "1b", 0, 0, 0.5], ["Pu", "2d", "1/3", "2/3", 0.8345], ["O", "3e", 0.5, 0, 0], ["O", "6i", 0.1627, 0.8373, 0.6643]]}}, "notes_on_the_results": {"notes": ["The crystal's relaxation began in space group P-3m1 with 15 atoms in the primitive cell, and didn't keep that symmetry.", "Through its 10 O, Ba1 shares faces with 6 Ba and 4 Pu, edges with 2 Pa and 2 Pu, and corners with 10 Ba. Through its 12 O, Ba2 shares faces with 6 Ba, 3 Pa and 5 Pu, and corners with 11 Ba. Through its 6 O, Pa shares faces with 6 Ba, edges with 2 Ba, and corners with 6 Pu. Through its 6 O, Pu shares faces with 7 Ba, an edge with 1 Ba, and corners with 3 Pa and 3 Pu (Pu–O–Pu 180°).", "The starting structure's symmetry leaves electrons in a partly filled degenerate level, so strains that split it were tried too, and led to this state.", "Spin–orbit coupling, which the search of orders leaves out, splits an f shell's levels by itself, so the real crystal may gain nothing by distorting.", "Spin–orbit coupling changes the gap by at most a third, and on average narrows the direct gaps by under a third of the least one, so the bands are taken not to be inverted by it."]}, "run_times": {"relaxation_and_ground_state": ["The learned potential PET-OMat, first guess at the structure, which DFT may not use (15 atoms): 10 s on 4 vCPUs (Intel Xeon).", "r²SCAN single point, 9 runs (15 atoms, spin-polarised): from 27 s (36 k-points) to 3.4 min (100 k-points, light settings) on 4 vCPUs (Intel Xeon), summing to 18 min.", "r²SCAN single point, 20 runs (spin-polarised): from 10 s (15 atoms, 100 k-points, light settings) to 3.8 min (30 atoms, 72 k-points) on 16 vCPUs, summing to 19 min.", "r²SCAN relaxation, 3 runs (spin-polarised): from 1.7 min (15 atoms, 144 k-points, 8 steps) to 14 min (30 atoms, 45 k-points, 21 steps) on 16 vCPUs (Intel Xeon), summing to 26 min.", "r²SCAN single point with band energies, 3 runs (30 atoms, spin-polarised): from 87 s (24 k-points, bands at 12 k-points) to 3.8 min (72 k-points, bands at 91 k-points) on 16 vCPUs (Intel Xeon), summing to 8.5 min.", "r²SCAN+SOC single point with band energies, 2 runs (30 atoms, 24 k-points): 16 min (bands at 12 k-points) and 2.4 h (with a search for the band edges over many further k-points) on 16 vCPUs (Intel Xeon).", "Together these used 58 vCPU-hours."]}}